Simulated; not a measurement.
{"material": "amorphous C₆₁H₂₆Si₁₃ at 2.072 g/cm³", "family": "covalent amorphous films", "design": {"base": "C", "second": "H", "second_percent": 26, "third": "Si", "third_percent": 13, "fourth": null, "fourth_percent": 0, "packing": 79}, "nominal_atomic_percent": {"C": 61.0, "H": 26.0, "Si": 13.0}, "method": "One cell of this glass, which learned potentials quenched from the melt and DFT then relaxed. One cell's values scatter about the glass's. Springs hindered gas molecules from forming while it was hot, and where there is Si they also hinder any O from bonding to C or H. The density is an input. So fast a quench leaves far more dangling bonds than a real film has, and the composition may really crystallise or unmix. VASP then calculated the cells in r²SCAN+rVV10 at one k-point, without spin. A cell counts as relaxed if no force is over 0.15 eV/Å. A learned potential proposes how the ions follow a strain or a field, and directions in which it slides are pinned. That can leave one cell's modulus a fifth too high. The moduli are Voigt's averages, an upper bound. Neighbours are counted within 0.4 Å of the sum of their covalent radii but not across four-membered rings, and their means are over the atoms other than hydrogen. The mean bond length averages each kind of bond's median, and leaves out bonds to hydrogen. The formation energy is from the elements' crystals and molecules, whose runs had their own cutoff and k-meshes, with no correction. The electrons' responses are plain r²SCAN's. The spectrum is of independent electrons on a finer mesh, with the empty bands raised by HSE06's shift. The index is at 633 nm, from ε∞ in a finite field, with that spectrum's dispersion. A defect's absorption can pull a cell's index below √ε∞.", "check_against_measurements": {"summary": "Against measurements on deposited films, at their measured densities, this method's mean error, and its root-mean-square error in a change, were: Young's modulus 15% high and 31% (9 cases, and 4 with no value); index 31% high and 76% (10 cases, and 7 with no value); dielectric constant κ 4% low and 23% (13 cases, and 1 with no value). Over amorphous materials of all sorts, they were 1% high and 2% for 50 bond lengths, and 1% high and 13% for 53 coordination numbers. The index did no better than predicting no change. No formation energy or thermal conductivity was compared.", "properties": {"Young's modulus": {"bar": "missed, with an error in a change of 31%, against a bar of 22% and 143% for predicting no change", "least_change_taken_as_resolved": "37%"}, "dielectric constant κ": {"bar": "missed, with an error in a change of 23%, against a bar of 15% and 40% for predicting no change", "least_change_taken_as_resolved": "27%"}, "mean bond length": {"bar": "missed, with an error in a change of 2.7% among films, against a bar of 2% and 22% for predicting no change", "least_change_taken_as_resolved": "4%"}, "mean coordination number": {"bar": "missed, with an error in a change of 13% (15% among films), against a bar of 10% and 69% for predicting no change", "least_change_taken_as_resolved": "17%"}}, "failed": {"refractive index": "an error in a change of 76%, against a bar of 3.5% and 18% for predicting no change"}}, "atoms_in_the_cell": {"C": 75, "H": 32, "Si": 16}, "density_g_per_cm3": 2.072, "youngs_modulus_gpa": 133.795, "mean_coordination": 3.341, "mean_bond_length_angstrom": 1.617, "formation_energy_ev_per_atom": 0.303, "pressure_gpa": 5.613, "bulk_modulus_gpa": 104.237, "shear_modulus_gpa": 52.017, "hse06_gap_between_levels_at_gamma_ev": 0.173, "failures": ["It gave no response to a field. Its gap in r²SCAN is under 0.25 eV, which is too narrow for a finite field."], "structure_from_the_learned_potential": {"cubic_cell_side_angstrom": 10.347, "positions_angstrom": {"C": [[8.815, 0.979, 6.861], [6.879, 10.181, 7.726], [8.484, 5.591, 5.751], [4.989, 1.184, 0.691], [5.773, 10.131, 8.531], [7.555, 2.177, 8.575], [3.687, 0.844, 1.277], [9.072, 6.834, 5.713], [7.215, 4.171, 0.65], [9.062, 5.683, 0.175], [5.965, 6.972, 3.644], [1.444, 0.483, 3.594], [3.629, 7.371, 4.196], [9.635, 7.368, 1.887], [4.103, 5.182, 1.044], [2.88, 10.238, 7.955], [7.285, 4.049, 4.292], [8.106, 2.971, 4.749], [10.253, 3.069, 7.924], [9.785, 4.493, 7.638], [7.712, 0.982, 7.685], [8.924, 3.189, 5.867], [7.658, 6.006, 2.153], [2.209, 2.562, 10.21], [6.837, 7.058, 2.539], [8.986, 10.249, 5.959], [1.423, 3.766, 0.329], [0.278, 7.871, 1.021], [1.171, 4.162, 4.13], [0.967, 9.122, 1.389], [5.46, 7.386, 9.995], [1.48, 2.935, 7.787], [7.142, 4.646, 2.008], [2.41, 7.952, 3.93], [7.949, 1.726, 4.067], [2.613, 1.805, 1.039], [10.083, 6.164, 9.645], [7.424, 9.539, 1.86], [1.738, 1.911, 3.443], [1.464, 3.687, 1.808], [10.225, 5.698, 8.295], [1.975, 2.422, 2.155], [0.572, 6.572, 7.375], [9.67, 2.208, 6.694], [6.025, 2.52, 2.677], [3.109, 9.079, 8.897], [8.584, 8.033, 5.0], [9.1, 0.28, 0.3], [5.747, 2.343, 1.215], [7.406, 5.312, 4.858], [1.104, 4.575, 2.797], [8.201, 9.677, 0.62], [0.461, 7.276, 10.122], [6.661, 3.838, 2.995], [3.736, 10.061, 2.05], [6.671, 7.983, 0.243], [6.611, 8.28, 1.693], [3.348, 1.314, 8.38], [2.32, 2.257, 8.866], [8.839, 6.325, 1.419], [6.777, 0.045, 2.735], [6.228, 2.647, 9.186], [9.609, 1.244, 1.285], [6.388, 3.066, 0.27], [6.985, 1.409, 3.166], [8.22, 9.12, 5.871], [7.714, 8.664, 10.059], [9.098, 4.48, 6.417], [0.086, 7.013, 6.198], [7.135, 8.977, 6.863], [1.426, 2.831, 4.473], [5.526, 6.516, 5.954], [6.344, 6.282, 4.763], [4.835, 7.845, 3.669], [8.132, 4.721, 10.129]], "H": [[8.598, 0.919, 4.335], [2.888, 9.296, 9.941], [2.757, 5.673, 6.146], [0.8, 5.585, 2.56], [9.944, 2.673, 8.889], [4.704, 7.575, 0.432], [1.802, 10.3, 7.765], [1.192, 7.726, 9.48], [9.81, 10.33, 5.271], [5.647, 0.322, 0.823], [1.911, 3.921, 7.572], [3.84, 4.136, 1.158], [8.103, 8.601, 9.061], [9.579, 0.214, 9.674], [1.335, 9.657, 0.511], [7.388, 8.102, 7.489], [3.901, 4.87, 4.074], [5.088, 2.415, 3.249], [1.814, 4.691, 10.246], [8.183, 4.37, 9.113], [8.86, 1.897, 1.724], [7.977, 3.001, 8.018], [3.238, 5.792, 1.315], [2.464, 8.268, 8.581], [0.38, 3.738, 10.347], [5.922, 5.989, 6.82], [3.444, 6.152, 8.943], [1.566, 6.907, 7.664], [4.887, 5.407, 1.761], [0.068, 1.831, 0.87], [8.218, 2.021, 9.432], [0.922, 4.874, 4.906]], "Si": [[9.456, 8.392, 3.434], [1.153, 2.023, 6.136], [10.323, 10.325, 2.505], [2.257, 9.331, 2.719], [4.099, 1.84, 6.676], [3.901, 5.8, 5.224], [3.742, 9.979, 6.201], [5.153, 3.653, 6.063], [4.662, 5.689, 9.678], [5.376, 3.974, 8.233], [4.856, 8.553, 8.664], [5.252, 9.269, 2.615], [1.639, 10.245, 5.344], [0.917, 8.096, 4.951], [5.003, 1.257, 9.203], [5.354, 8.304, 6.452]]}}, "structure_relaxed_by_dft": {"cubic_cell_side_angstrom": 10.347, "positions_angstrom": {"C": [[8.797, 0.972, 6.865], [6.86, 10.168, 7.741], [8.513, 5.585, 5.742], [4.994, 1.191, 0.695], [5.766, 10.123, 8.553], [7.549, 2.161, 8.593], [3.692, 0.866, 1.274], [9.05, 6.84, 5.764], [7.223, 4.173, 0.644], [9.058, 5.694, 0.153], [5.944, 6.971, 3.592], [1.435, 0.473, 3.597], [3.556, 7.308, 4.153], [9.646, 7.36, 1.872], [4.113, 5.186, 0.998], [2.852, 10.245, 7.949], [7.273, 4.071, 4.306], [8.084, 2.964, 4.776], [10.255, 3.064, 7.944], [9.806, 4.493, 7.625], [7.694, 0.983, 7.68], [8.926, 3.176, 5.871], [7.67, 6.001, 2.148], [2.243, 2.604, 10.215], [6.844, 7.063, 2.505], [8.971, 10.239, 5.948], [1.447, 3.807, 0.348], [0.278, 7.888, 0.983], [1.225, 4.17, 4.173], [0.939, 9.144, 1.367], [5.481, 7.378, 9.953], [1.474, 2.927, 7.793], [7.155, 4.644, 2.011], [2.347, 7.918, 3.908], [7.887, 1.714, 4.102], [2.633, 1.83, 1.05], [10.084, 6.163, 9.632], [7.374, 9.578, 1.839], [1.734, 1.909, 3.452], [1.489, 3.715, 1.838], [10.223, 5.707, 8.29], [1.971, 2.433, 2.169], [0.601, 6.555, 7.356], [9.67, 2.197, 6.709], [5.996, 2.534, 2.687], [3.083, 9.066, 8.886], [8.483, 7.988, 4.998], [9.087, 0.33, 0.323], [5.745, 2.356, 1.216], [7.445, 5.345, 4.829], [1.147, 4.6, 2.839], [8.196, 9.706, 0.615], [0.46, 7.296, 10.09], [6.658, 3.846, 3.002], [3.723, 10.062, 2.028], [6.696, 7.982, 0.205], [6.614, 8.286, 1.651], [3.344, 1.313, 8.382], [2.341, 2.279, 8.877], [8.851, 6.325, 1.397], [6.72, 0.033, 2.75], [6.223, 2.686, 9.177], [9.57, 1.283, 1.349], [6.386, 3.077, 0.273], [6.917, 1.399, 3.206], [8.205, 9.117, 5.879], [7.748, 8.68, 10.047], [9.123, 4.475, 6.402], [0.06, 7.054, 6.221], [7.14, 8.96, 6.888], [1.455, 2.826, 4.498], [5.546, 6.515, 5.936], [6.412, 6.362, 4.754], [4.749, 7.737, 3.527], [8.109, 4.735, 10.107]], "H": [[8.553, 0.912, 4.347], [2.843, 9.276, 9.931], [2.851, 5.63, 6.301], [0.846, 5.617, 2.613], [9.935, 2.685, 8.916], [4.724, 7.563, 0.397], [1.766, 10.337, 7.798], [1.154, 7.768, 9.419], [9.776, 10.345, 5.235], [5.646, 0.318, 0.798], [1.908, 3.905, 7.537], [3.831, 4.145, 1.119], [8.169, 8.621, 9.056], [9.605, 0.277, 9.714], [1.325, 9.697, 0.503], [7.426, 8.082, 7.499], [4.053, 4.691, 4.358], [5.035, 2.451, 3.236], [1.837, 4.74, 10.279], [8.126, 4.391, 9.087], [8.815, 1.934, 1.787], [8.018, 2.979, 8.066], [3.266, 5.821, 1.285], [2.449, 8.25, 8.547], [0.401, 3.764, 0.025], [5.972, 6.032, 6.82], [3.417, 6.18, 8.919], [1.64, 6.78, 7.6], [4.922, 5.397, 1.697], [0.029, 1.893, 0.956], [8.169, 1.945, 9.474], [1.0, 4.883, 4.962]], "Si": [[9.394, 8.373, 3.419], [1.157, 2.003, 6.146], [10.296, 10.328, 2.506], [2.241, 9.337, 2.702], [4.144, 1.812, 6.687], [3.888, 5.848, 5.272], [3.737, 9.975, 6.162], [5.471, 3.393, 6.026], [4.651, 5.696, 9.627], [5.331, 3.955, 8.171], [4.833, 8.549, 8.65], [5.211, 9.209, 2.556], [1.641, 10.233, 5.342], [0.858, 8.102, 4.92], [5.002, 1.254, 9.211], [5.359, 8.314, 6.45]]}}, "run_times": ["melt and quenches on learned NEPs in LAMMPS, and an anneal on PET-MAD-S 1.6, 6 runs (123 atoms): 7,234 to 8,736 s each on 4 vCPUs (AMD EPYC).", "r²SCAN+rVV10 relaxation in VASP, 6 runs (123 atoms): 403 to 632 s each on 16 vCPUs (AMD EPYC, Intel Xeon).", "r²SCAN response to a field in VASP, 2 runs (123 atoms): 907 to 2,907 s each on 16 vCPUs (AMD EPYC, Intel Xeon).", "r²SCAN+rVV10 force constants in VASP, 2 runs (123 atoms): 552 to 614 s each on 16 vCPUs (AMD EPYC).", "r²SCAN+rVV10 elastic constants in VASP, 6 runs (123 atoms): 518 to 1,216 s each on 16 vCPUs (AMD EPYC, Intel Xeon).", "HSE06 levels in VASP, 4 runs (123 atoms): 101 to 362 s each on 16 vCPUs (AMD EPYC, Intel Xeon).", "r²SCAN optical spectrum in VASP, 4 runs (123 atoms): 369 to 583 s each on 16 vCPUs (AMD EPYC, Intel Xeon).", "r²SCAN response to a field in VASP, with no result, 2 runs: 55 s each on 16 vCPUs (Intel Xeon)."]}